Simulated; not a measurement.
{"formula": "K2PdPo2", "space_group": "Immm", "property": "Bader charges", "method": {"name": "r²SCAN+rVV10, with Bader's analysis of the density", "program": "our DFT code", "known_error": "In our tests on over 100 crystals, our DFT code's and VASP's mean charges of an element differed by 0.01 e in the median, and by about 0.3 e at most, in perchlorates, where our DFT code's match a calculation with all the electrons."}, "notes": ["A Bader charge is not an oxidation state: in a salt it's usually smaller, and in an alloy it also counts how the atoms share the space.", "Our own script averages the atoms' charges, and gives any maximum of the density on a bond between two like atoms of a non-metal or metalloid to those atoms.", "The values leave out spin–orbit coupling.", "The remaining notes are on the crystal's structure and ground state.", "Nearly all the compounds of Po from which the hull is built are copies of like elements' compounds, so a missing competing phase is likelier than usual.", "Without spin–orbit coupling, the gap in r²SCAN+rVV10 of a compound of Pb, Bi or Po can be far wider than the real one, as it is in PbTe and Bi₂Te₃.", "With spin–orbit coupling a gap in r²SCAN+rVV10 is usually too narrow, so it needn't be nearer the real one than the gap without."], "structure": {"cell": {"a": 4.09, "b": 7.976, "c": 10.449}, "sites": [["K", "4i", 0, 0, 0.2919], ["Pd", "2b", 0, 0.5, 0.5], ["Po", "4g", 0, 0.2299, 0]], "relaxed_in": "r²SCAN+rVV10", "starting_structure": "a guess, made by putting other elements into another crystal's structure, with its cell estimated from like compounds, by learned potentials and a fit to DFT's volumes"}, "values": {"mean_charges_e": {"K": 0.77, "Pd": -0.34, "Po": -0.6}, "mean_basin_volumes_Å3": {"K": 23.2, "Pd": 27.4, "Po": 48.3}}, "ground_state": {"method": "r²SCAN+rVV10", "program": "our DFT code", "energy_above_hull_meV_per_atom": 10, "magnetic_order": "none"}, "notes_on_the_results": {"notes": ["The remaining notes are on the crystal's structure and ground state.", "Spin–orbit coupling takes the ground state's density of states at the Fermi level from 0.00 to 0.21 per eV per atom."]}, "run_times": {"this_property": ["Our DFT code, r²SCAN+rVV10 single point with Bader charges (5 atoms, 288 k-points): 37 s on 4 vCPUs (Intel Xeon)."]}}